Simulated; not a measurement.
{"formula": "La3TiN4", "space_group": "Pmn2_1", "property": "band gap", "method": {"name": "HSE06, without phonons or spin–orbit coupling", "program": "dft", "known_error": "In our tests HSE06 left no gap in two magnets that are measured to have one of about 1 eV or more."}, "notes": ["The calculation keeps the crystal's symmetry, so it could miss a gap that needs orbitals or charges to order, or atoms to pair."], "caution": "The crystal's structure or ground state is in some doubt; see the notes after the results.", "structure": {"cell": {"a": 7.585, "b": 7.051, "c": 5.593}, "sites": [["La", "2a", 0, 0.1288, 0], ["La", "4b", 0.2424, 0.3429, 0.4937], ["Ti", "2a", 0, 0.8251, 0.5223], ["N", "2a", 0, 0.0994, 0.4763], ["N", "2a", 0, 0.8053, 0.8636], ["N", "4b", 0.2228, 0.6985, 0.4381]], "relaxed_in": "r²SCAN", "starting_structure": "a calculated one from the Alexandria database"}, "values": {"band_gap_eV": 0.0}, "ground_state": {"method": "r²SCAN", "program": "dft", "energy_above_hull_meV_per_atom": 93, "band_gap_eV": 0.0, "magnetic_order": "ferromagnetic", "kind_of_order_is_decided_in_this_method": false}, "notes_on_the_results": {"notes": ["Neither spin has a gap at the Fermi level in HSE06.", "The remaining notes are on the crystal's structure and ground state.", "The magnetic order is undecided, since a rougher run with opposed spins, which are slight within the atomic spheres, ended near or below parallel spins and wasn't followed up. DFT often gives a metal weak moments that the real one lacks, so this one's may not be real."]}, "run_times": {"this_property": ["HSE06 single point with band energies (16 atoms, 54 k-points, bands at 7 k-points, spin-polarised): 2.0 min on 16 vCPUs (Intel Xeon).", "PBEsol+U single point (16 atoms, 12 k-points, spin-polarised): 13 s on 4 vCPUs (Intel Xeon).", "HSE06 single point (16 atoms, 54 k-points, spin-polarised): 85 s on 16 vCPUs (Intel Xeon).", "Together these used 55 vCPU-minutes."]}}